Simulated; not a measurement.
{"formula": "C4H4KN3O5", "space_group": "P2_1/c", "property": "spin–orbit splittings at the band edges", "method": {"name": "r²SCAN with spin–orbit coupling", "program": "dft", "known_error": "In our tests on 11 semiconductors with no atom heavier than tellurium, r²SCAN's split-off energies were typically 5% under the measured ones (in Carrier and Wei, arXiv:cond-mat/0403409), while its gaps are usually too narrow, and its spin splittings have had only one test against measurement (Sakano et al., arXiv:1205.3005)."}, "notes": ["The bands, and so the gap, were made self-consistent with spin–orbit coupling, with no atom moved.", "The crystal has an inversion, which with time reversal keeps every level twofold, so no band's spins are split.", "The remaining notes are on the crystal's structure and ground state.", "The gap in r²SCAN+rVV10 is typically 20 to 30% too narrow, by our tests."], "structure": {"cell": {"a": 6.448, "b": 17.311, "c": 6.489, "beta": 94.77}, "sites": [["K", "4e", 0.1827, 0.0723, 0.1739], ["C", "4e", 0.028, 0.734, 0.6993], ["C", "4e", 0.2387, 0.7492, 0.2991], ["C", "4e", 0.3965, 0.7004, 0.8707], ["C", "4e", 0.416, 0.6154, 0.8799], ["O", "4e", 0.0207, 0.1636, 0.8315], ["O", "4e", 0.0869, 0.21, 0.3521], ["O", "4e", 0.2154, 0.5135, 0.3166], ["O", "4e", 0.2543, 0.5763, 0.8066], ["O", "4e", 0.4216, 0.086, 0.5463], ["N", "4e", 0.3118, 0.6763, 0.3301], ["N", "4e", 0.4455, 0.2464, 0.5596], ["N", "4e", 0.4974, 0.1797, 0.0837], ["H", "4e", 0.1286, 0.6144, 0.7463], ["H", "4e", 0.283, 0.0144, 0.7106], ["H", "4e", 0.2562, 0.5675, 0.3049], ["H", "4e", 0.298, 0.2311, 0.4836]], "relaxed_in": "r²SCAN+rVV10", "starting_structure": "a measured one from the Crystallography Open Database"}, "values": {"r²SCAN_gap_without_the_coupling_eV": 3.92, "r²SCAN_gap_with_the_coupling_eV": 3.92, "valence_top_at": "Γ", "conduction_bottom_at": "Γ", "valence_spin_splitting_meV": 0, "valence_spin_splitting_coefficient_α_eV_Å": 0, "conduction_spin_splitting_meV": 0, "conduction_spin_splitting_coefficient_α_eV_Å": 0}, "ground_state": {"method": "r²SCAN+rVV10", "program": "dft", "energy_above_hull_meV_per_atom": 163, "magnetic_order": "none"}, "notes_on_the_results": {"notes": ["Without the coupling, neither edge is a threefold level that lies clear of the other bands, so no split-off energy is given."]}, "run_times": {"this_property": ["r²SCAN single point, 2 runs (68 atoms): 12 s (16 k-points) and 23 s (60 k-points) on 16 vCPUs (AMD EPYC).", "r²SCAN single point with band energies, 2 runs (68 atoms, 16 k-points): 25 s (bands at 30 k-points) and 41 s (bands at 63 k-points) on 16 vCPUs (AMD EPYC).", "r²SCAN+SOC single point with band energies (68 atoms, 16 k-points, with a search for the band edges over many further k-points): 39 s on 16 vCPUs (AMD EPYC).", "Together these used 37 vCPU-minutes."]}}